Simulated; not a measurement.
{"formula": "BaGa2Sn4", "space_group": "Cmmm", "property": "relaxed structure and formation energy", "method": {"name": "r²SCAN", "program": "dft", "known_error": "On alloys and other crystals with few anions or none in our tests, it missed measured formation enthalpies by 0.05 eV per atom and volumes by 1.5% on average. Its competing phases and elements may have used any of our builds. Put on one zero, their energies agreed within 0.13 meV per atom in nine of ten, but about one magnetic run in fifty ended in another state."}, "notes": ["DFT took every step of the relaxation. No distortion of lower symmetry was looked for, except any that an order of spins or orbitals brings, so the crystal may be unstable against one.", "The values with spin–orbit coupling rest on a further run, with no atom moved. All the others leave it out.", "The hull is built from a list of measured and predicted phases of these elements, in the same method. Most of those were relaxed by a learned potential and then loosely by DFT, which in a few left the potential's cell as it was.", "The states at the Fermi level are averaged over about 0.1 eV.", "A label such as Sn1 counts that element's sites, in the structure's order.", "The formation energy is relative to bcc Ba, α-Ga and grey Sn.", "Our list of phases has no other structure of this formula, so none was compared.", "r²SCAN puts grey tin, the reference for Sn, about 0.1 eV per atom too far below white tin, the metal (against the real difference in Mehl et al., arXiv:2010.07168). So a metal's formation energy can be about 0.1 eV too high for each Sn atom, as our fit to measured intermetallics also finds, with a wide scatter. That changes its energy above the hull only where elemental Sn is a competing phase."], "caution": "Some of these results are doubtful; see the notes after them.", "structure": {"cell": {"a": 5.487, "b": 13.034, "c": 5.427}, "sites": [["Ba", "2a", 0, 0, 0], ["Ga", "4j", 0, 0.4, 0.5], ["Sn", "4i", 0, 0.297, 0], ["Sn", "4j", 0, 0.1761, 0.5]], "relaxed_in": "r²SCAN", "before_relaxation": {"source": "a calculated one from the Alexandria database", "space_group": "Cmmm", "cell": {"a": 5.01, "b": 15.214, "c": 5.251}, "sites": [["Ba", "2a", 0, 0, 0], ["Ga", "4j", 0, 0.4154, 0.5], ["Sn", "4i", 0, 0.3103, 0], ["Sn", "4j", 0, 0.1805, 0.5]]}}, "values": {"formation_energy_eV_per_atom": -0.194, "energy_above_hull_meV_per_atom": 136, "cohesive_energy_eV_per_atom": 3.16, "band_gap_eV": 0.0, "states_at_fermi_level_per_eV_per_atom": 0.44, "unenhanced_sommerfeld_coefficient_mJ_per_K2_per_mol_of_atoms": 1.03, "density_g_per_cm3": 6.43, "volume_Å3_per_atom": 27.72, "magnetic_order": "none", "formation_energy_with_spin_orbit_eV_per_atom": -0.194, "band_gap_with_spin_orbit_eV": 0.0, "states_at_fermi_level_with_spin_orbit_per_eV_per_atom": 0.44, "dimensions_of_bonding": 3, "is_polar": false, "nearest_neighbours_Å": {"Ga–Ga": 2.61, "Ga–Sn": 2.92, "Sn–Sn": 3.0, "Ba–Sn": 3.55}, "neighbours": {"Ba": "10 Sn (4 at 3.55, 4 at 3.81 and 2 at 3.87 Å) and 8 Ga at 4.07 Å", "Ga": "1 Ga at 2.61 Å, 5 Sn (3 at 2.92 and 2 at 3.03 Å) and 4 Ba at 4.07 Å", "Sn1": "4 Sn (2 at 3.00 and 2 at 3.14 Å), 2 Ga at 3.03 Å and 3 Ba (2 at 3.81 and 1 at 3.87 Å)", "Sn2": "3 Ga at 2.92 Å, 4 Sn (2 at 3.14 and 2 at 3.35 Å) and 2 Ba at 3.55 Å"}, "lowest_mixture_of_other_formulas": [{"formula": "Sn", "share_of_atoms": 0.429}, {"formula": "BaGa4", "space_group": "I4/mmm", "share_of_atoms": 0.357, "formation_energy_eV_per_atom": -0.509, "structure_is_from": "the Materials Project"}, {"formula": "BaSn2", "space_group": "P-3m1", "share_of_atoms": 0.214, "formation_energy_eV_per_atom": -0.696, "structure_is_from": "the Materials Project"}], "energy_above_that_mixture_meV_per_atom": 136}, "notes_on_the_results": {"notes": ["The crystal's relaxation moved far from the starting structure.", "Started from a learned potential's guess instead, DFT relaxes the crystal into another form, which isn't clearly lower.", "No moments survive from a start with parallel spins."]}, "run_times": {"relaxation_and_ground_state": ["The learned potential PET-MAD, first guess at the structure, which DFT may not use (7 atoms): 15 s on 4 vCPUs (Intel Xeon).", "r²SCAN single point, 7 runs (7 atoms): from 6 s (160 k-points, light settings) to 16 s (504 k-points) on 4 vCPUs, summing to 70 s.", "r²SCAN relaxation, 4 runs (7 atoms): from 8 s (200 k-points, 6 steps) to 16 s (540 k-points, 7 steps) on 16 vCPUs, summing to 50 s.", "r²SCAN relaxation, 2 runs (7 atoms): 16 s (96 k-points, 8 steps) and 22 s (72 k-points, 11 steps) on 4 vCPUs (AMD EPYC).", "r²SCAN single point with band energies (7 atoms, 216 k-points, bands at 214 k-points): 8 s on 16 vCPUs (AMD EPYC).", "r²SCAN single point with density of states (7 atoms, 162 k-points, 1,296-point k-mesh for the density of states): 8 s on 16 vCPUs (AMD EPYC).", "r²SCAN+SOC single point with density of states (7 atoms, 162 k-points, 1,296-point k-mesh for the density of states): 32 s on 16 vCPUs (AMD EPYC).", "Together these used 34 vCPU-minutes."]}}